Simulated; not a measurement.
{"formula": "LiPbPuBr6", "space_group": "P-31c", "property": "electric field gradients and quadrupole couplings", "method": {"name": "r²SCAN+U (U = 1 eV on Pu)", "program": "dft", "known_error": "In our tests on 74 crystals, none a known magnet or with a U, 83 quadrupole couplings lay typically 10% from the measured ones, but small ones can be far off, and in four salts with nearly degenerate d orbitals Fe's Mössbauer splittings were mostly 1.6 to 3 times too large."}, "notes": ["The gradients are for atoms at rest. Vzz is the tensor's principal value of largest size. A coupling is the size of eQVzz/h, for the isotope's tabulated quadrupole moment Q (Stone, IAEA, INDC(NDS)-0833, 2021).", "Spin–orbit coupling is left out, which can move the gradients at and beside Pb and Pu. In our tests it moved some heavy elements' by next to nothing, and Bi's in Bi₂Se₃ by over half.", "We haven't compared a gradient at Pb with measurement, so the known error doesn't cover it.", "The gradients are those of the magnetic state, whose order, uneven filling of the orbitals or slight distortion can give a site a gradient or an asymmetry that the structure's symmetry forbids. Where it makes a site's atoms differ, the largest is given. An NQR line leaves out the hyperfine field of that order, which would split it.", "The remaining notes are on the crystal's structure and ground state.", "Without spin–orbit coupling, the gap in r²SCAN+U of a compound of Pb, Bi or Po can be far wider than the real one, as it is in PbTe and Bi₂Te₃.", "With spin–orbit coupling a gap in r²SCAN+U is usually too narrow, so it needn't be nearer the real one than the gap without.", "r²SCAN+U can choose the wrong magnetic order, or give one to a crystal that really has none."], "caution": "Some of these results are doubtful; see the notes after them.", "values": {"sites": {"Li": {"Vzz_1e21_V_per_m2": -0.009, "asymmetry": 0.17, "isotope": "7Li", "quadrupole_coupling_size_MHz": 0.0085, "highest_NQR_line_MHz": 0.0043}, "Pb": {"Vzz_1e21_V_per_m2": -0.6, "asymmetry": 0.27}, "Pu": {"Vzz_1e21_V_per_m2": null}, "Br": {"Vzz_1e21_V_per_m2": 14.0, "asymmetry": 0.84, "isotope": "79Br", "quadrupole_coupling_size_MHz": 105, "highest_NQR_line_MHz": 58.2}}}, "structure": {"cell": {"a": 7.19, "c": 13.174}, "sites": [["Li", "2c", "1/3", "2/3", 0.25], ["Pb", "2b", 0, 0, 0], ["Pu", "2d", "2/3", "1/3", 0.25], ["Br", "12i", 0.0132, 0.3579, 0.1292]], "relaxed_in": "r²SCAN+U (U = 1 eV on Pu)", "starting_structure": "a calculated one from the Alexandria database"}, "ground_state": {"method": "r²SCAN+U", "program": "dft", "energy_above_hull_meV_per_atom": 19, "magnetic_order": "ferromagnetic", "kind_of_order_is_decided_in_this_method": false}, "notes_on_the_results": {"notes": ["In 10²¹ V/m², Vzz comes out as +8.84 (asymmetry 0.04) at Pu. That isn't given as a value, since the f shell may be partly filled, and this calculation can't be relied on for which of its orbitals are filled.", "By Löwdin's projections, Br's p orbital along the axis of Vzz holds 1.71 electrons, and the two across it 1.85 each on average. These counts move charge from anions to cations, so they compare only between sites with like neighbours, and to about 0.03 electron. In our tests an imbalance of under 0.2 electron followed the gradient poorly.", "Where the asymmetry is near 1, Vzz's sign and axis say little.", "The remaining notes are on the crystal's structure and ground state.", "The ground state's moments on plutonium are the spins alone, without the orbital moments that spin–orbit coupling brings. The real moments on plutonium, and their order, may be quite different, or they may vanish.", "The magnetic order is undecided, since the lowest states are too close to rank with confidence. The spins lie 7.2 Å or more apart and hardly couple, so they would be paramagnetic at all but the lowest temperatures.", "An order of the f orbitals strains the crystal by up to 0.5%, which is averaged out in the structure that is given.", "The electrons with a U may settle in several states, and this is the lowest that a search found in this cell."]}, "run_times": {"this_property": ["r²SCAN+U single point with electric field gradients (18 atoms, 60 k-points, spin-polarised): 73 s on 16 vCPUs (Intel Xeon).", "r²SCAN+U single point (18 atoms, 60 k-points, spin-polarised): 83 s on 16 vCPUs (Intel Xeon).", "Together these used 42 vCPU-minutes."]}}